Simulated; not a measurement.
{"formula": "Rh2FeSn", "space_group": "I4/mmm", "property": "magnetocrystalline anisotropy and orbital moments", "method": {"name": "r²SCAN with spin–orbit coupling, in the projected form, by second variation, summed by tetrahedra", "program": "dft", "known_error": "On 20 ferromagnetic metals in our tests, given their measured structures and orders, it had the measured easy direction for 16 and the anisotropy constant within a factor of two for 10, but another order can reverse its sign. r²SCAN has no unique form for spins that can tilt. On 60 random magnets with small cells, in the DFT code but with smearing, older PAW data and coarser k-meshes, the spin–orbit part in its multicollinear form, which we trust less, differed from the projected form's by a median of 21%, and had the other sign for 6. In the projected form, second variation came within 10% of self-consistent runs for 56 of the 58 of those that had both."}, "notes": ["The anisotropy is for 0 K, and includes the dipolar energy. We haven't tested the orbital moments against measurements.", "The remaining notes are on the crystal's structure and ground state.", "r²SCAN can give a metal moments that are too large, or that the real one lacks, and can choose the wrong order."], "caution": "The crystal's structure or ground state is in some doubt; see the notes after the results.", "values": {"anisotropy_constant_MJ_per_m3": -1.97, "anisotropy_energy_meV_per_magnetic_atom": -0.74, "easy_plane_at_right_angles_to": "c", "direction_is_clear_of_the_k_point_error": true, "field_that_turns_it_out_of_the_plane_T": 6.1, "spin_magnetisation_T": 0.81, "orbital_moments_μB": {"spins along c": {"Rh": 0.03, "Fe": 0.065}, "spins along a": {"Rh": 0.027, "Fe": 0.054}}}, "measured": ["Measured: saturation moment per atom 0.925 μB.", "Measured: saturation moment per atom 0.925 μB (tetragonally distorted Heusler, 4.2 K)."], "structure": {"cell": {"a": 4.134, "c": 6.99}, "sites": [["Rh", "4d", 0, 0.5, 0.25], ["Fe", "2a", 0, 0, 0], ["Sn", "2b", 0, 0, 0.5]], "relaxed_in": "r²SCAN", "starting_structure": "a calculated one from the Materials Project"}, "ground_state": {"method": "r²SCAN", "program": "dft", "energy_above_hull_meV_per_atom": 0, "magnetic_order": "ferromagnetic"}, "notes_on_the_results": {"notes": ["Spin–orbit coupling is added to the collinear state by second variation. In r²SCAN the spin moments within atomic spheres are Rh 0.44, Fe 3.38 μB. The magnetic atoms are taken to be those of Fe.", "The spins lie in the plane at right angles to c. Along c they cost 0.74 meV per magnetic atom more, so K = −1.97 MJ/m³, to within about 0.04 from the k-points and how they are summed.", "In meV per magnetic atom, the energy along a less that along c is made of −0.72 from spin–orbit coupling in second variation with smearing, −0.02 from removing the smearing and +0.01 from the dipolar fields between the atoms (without a sample's shape). Half the change in each element's spin–orbit energy is Rh −0.75, Fe +0.12, Sn −0.09. That splits what two elements cause together equally between them, and would add up to the first part if second order were exact.", "Orbital moments are means over a site's atoms, projected on orthogonalised (Löwdin) atomic orbitals, in second variation, and positive where parallel to the atom's spin.", "As a magnet it has no easy axis, and so no magnetic hardness.", "The dipolar part is summed over the spin density of the run without spin–orbit coupling. It leaves out each atom's field on itself, taking an atom to be all the points that lie nearest to it.", "In its projected form, r²SCAN sees the spin density only along the direction that is being tested, so a tilt of the spins away from that direction has no exchange field.", "The finest k-mesh has 5,832 points. The directions' energies are summed on it by tetrahedra, which have no smearing but converge more slowly with the k-mesh. The density, the spin and orbital moments and the elements' shares have a Gaussian smearing of 0.1 eV. The PAW data and the cutoff, of 561 eV, are the defaults of the DFT code.", "The remaining notes are on the crystal's structure and ground state.", "Learned potentials relaxed some other structures of this formula and put them higher, and DFT didn't calculate them, so one may still be lower."]}, "run_times": {"this_property": ["r²SCAN single point (4 atoms, 9×9×9 k-mesh, spin-polarised): 15 s on 4 vCPUs (Intel Xeon).", "NumPy and SciPy, dipolar sum over the spin density: 2 s on 4 vCPUs (Intel Xeon).", "r²SCAN single point with force-theorem magnetic anisotropy, continued from the converged state (4 atoms, 9×9×9 k-mesh, 18×18×18 k-mesh for the non-self-consistent bands, spin-polarised): 1.9 min on 4 vCPUs (Intel Xeon).", "Together these used 8.9 vCPU-minutes."]}}